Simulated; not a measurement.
{"formula": "Nd2Co(SO4)2(TeO3)2", "space_group": "P-1", "property": "infrared spectrum", "method": {"name": "r²SCAN+U (U = 2.3 eV on Co), from the harmonic vibrations at Γ and the Born charges, with those charges from Berry phases, and with the electronic permittivity in HSE06", "program": "our DFT code", "known_error": "In our tests of r²SCAN on 200 measured infrared and Raman lines of 41 crystals, half of the frequencies were within 1.6% and nine in ten within 7%, soft ones worst, but no intensity was compared with a measurement; none of those tests used our PAW files with 4f in the core or was on a magnet."}, "notes": ["By symmetry, the optical modes are 30Ag, seen in Raman spectra alone; and 30Au, seen in infrared spectra alone.", "Only a few kinds of bond are examined in naming a mode's motion, so it may also stretch others.", "The lines are at their harmonic, transverse frequencies. Stability away from Γ wasn't calculated. Intensities are areas, averaged over directions and for a mole of the formula as it's written. A relative one has the largest as 100, and is null where symmetry forbids the line. Only the main shares of the kinetic energy are given.", "The values leave out spin–orbit coupling.", "The remaining notes are on the crystal's structure and ground state.", "Nd is calculated as trivalent, with its 4f electrons held in the core, so their moment and levels are left out. Its PAW file is pslibrary's, regenerated with an added f projector that was set by agreement with VASP.", "VASP's runs for spin–orbit coupling didn't start from the ground state's filling of the orbitals, and with a U they may have ended in others.", "In our tests on oxides, the gap in r²SCAN with a U missed measured ones by 0.5 eV on average, and was about as often too wide as too narrow.", "The ground state's values with spin–orbit coupling are our DFT code's without it, plus the changes that VASP finds in r²SCAN+U, since our DFT code can't add it with our PAW files that hold 4f electrons in the core.", "r²SCAN+U can choose the wrong magnetic order, or give one to a crystal that really has none."], "caution": "Some of these results are doubtful; see the notes after them.", "structure": {"cell": {"a": 5.381, "b": 7.978, "c": 8.253, "alpha": 64.88, "beta": 72.52, "gamma": 86.88}, "sites": [["Nd", "2i", 0.092, 0.2499, 0.518], ["Co", "1a", 0, 0, 0], ["Te", "2i", 0.4777, 0.7347, 0.1542], ["S", "2i", 0.2162, 0.7519, 0.7537], ["O", "2i", 0.0662, 0.5959, 0.7656], ["O", "2i", 0.1183, 0.7806, 0.9257], ["O", "2i", 0.179, 0.919, 0.5883], ["O", "2i", 0.2519, 0.9241, 0.1616], ["O", "2i", 0.2554, 0.5694, 0.3897], ["O", "2i", 0.2824, 0.1891, 0.7606], ["O", "2i", 0.4958, 0.7206, 0.7201]], "relaxed_in": "r²SCAN+U (U = 2.3 eV on Co)", "starting_structure": "a calculated one from the Materials Project"}, "values": {"infrared_active_lines": 30, "strongest_line_cm-1": 1167, "its_intensity_km_per_mol": 2295, "total_intensity_km_per_mol": 14394, "highest_polar_longitudinal_frequency_cm-1": 1228, "lines": [{"frequency_cm-1": 53, "symmetry": "Ag", "relative_intensity": null, "raman_active": true, "kinetic_energy": "O 57%, Nd 26%"}, {"frequency_cm-1": 81, "symmetry": "Ag", "relative_intensity": null, "raman_active": true, "kinetic_energy": "Te 43%, Nd 32%, O 20%"}, {"frequency_cm-1": 81, "symmetry": "Au", "relative_intensity": 0, "raman_active": false, "kinetic_energy": "O 73%"}, {"frequency_cm-1": 94, "symmetry": "Ag", "relative_intensity": null, "raman_active": true, "kinetic_energy": "Te 68%, O 18%"}, {"frequency_cm-1": 98, "symmetry": "Au", "relative_intensity": 0, "raman_active": false, "kinetic_energy": "Te 42%, Nd 30%, O 20%"}, {"frequency_cm-1": 108, "symmetry": "Ag", "relative_intensity": null, "raman_active": true, "kinetic_energy": "O 65%, Nd 28%"}, {"frequency_cm-1": 121, "symmetry": "Au", "relative_intensity": 2, "raman_active": false, "kinetic_energy": "O 54%"}, {"frequency_cm-1": 129, "symmetry": "Au", "relative_intensity": 3, "raman_active": false, "kinetic_energy": "O 38%, Nd 32%, Te 16%"}, {"frequency_cm-1": 131, "symmetry": "Ag", "relative_intensity": null, "raman_active": true, "kinetic_energy": "O 49%, Te 26%"}, {"frequency_cm-1": 145, "symmetry": "Ag", "relative_intensity": null, "raman_active": true, "kinetic_energy": "O 35%, Te 31%, Nd 24%"}, {"frequency_cm-1": 146, "symmetry": "Ag", "relative_intensity": null, "raman_active": true, "kinetic_energy": "O 45%, Nd 33%, Te 16%"}, {"frequency_cm-1": 151, "symmetry": "Au", "relative_intensity": 3, "raman_active": false, "kinetic_energy": "O 56%, Co 15%"}, {"frequency_cm-1": 158, "symmetry": "Au", "relative_intensity": 3, "raman_active": false, "kinetic_energy": "O 38%, Te 28%, Co 21%"}, {"frequency_cm-1": 161, "symmetry": "Ag", "relative_intensity": null, "raman_active": true, "kinetic_energy": "O 45%, Nd 29%, Te 17%"}, {"frequency_cm-1": 167, "symmetry": "Au", "relative_intensity": 17, "raman_active": false, "kinetic_energy": "O 57%, Nd 20%"}, {"frequency_cm-1": 173, "symmetry": "Ag", "relative_intensity": null, "raman_active": true, "kinetic_energy": "Nd 42%, O 30%, Te 20%"}, {"frequency_cm-1": 181, "symmetry": "Au", "relative_intensity": 8, "raman_active": false, "kinetic_energy": "O 53%, Co 17%"}, {"frequency_cm-1": 182, "symmetry": "Ag", "relative_intensity": null, "raman_active": true, "kinetic_energy": "O 63%, S 27%", "motion": "shifts SO₄ groups"}, {"frequency_cm-1": 190, "symmetry": "Ag", "relative_intensity": null, "raman_active": true, "kinetic_energy": "O 61%, Nd 32%"}, {"frequency_cm-1": 193, "symmetry": "Au", "relative_intensity": 9, "raman_active": false, "kinetic_energy": "O 49%, Nd 26%, Co 20%"}, {"frequency_cm-1": 203, "symmetry": "Au", "relative_intensity": 5, "raman_active": false, "kinetic_energy": "O 54%, Te 16%, Co 16%"}, {"frequency_cm-1": 221, "symmetry": "Ag", "relative_intensity": null, "raman_active": true, "kinetic_energy": "O 94%"}, {"frequency_cm-1": 224, "symmetry": "Au", "relative_intensity": 13, "raman_active": false, "kinetic_energy": "O 42%, Co 27%, Nd 18%"}, {"frequency_cm-1": 226, "symmetry": "Ag", "relative_intensity": null, "raman_active": true, "kinetic_energy": "O 88%", "motion": "turns SO₄ groups"}, {"frequency_cm-1": 242, "symmetry": "Au", "relative_intensity": 3, "raman_active": false, "kinetic_energy": "O 76%"}, {"frequency_cm-1": 246, "symmetry": "Au", "relative_intensity": 24, "raman_active": false, "kinetic_energy": "O 50%, Co 41%"}, {"frequency_cm-1": 261, "symmetry": "Ag", "relative_intensity": null, "raman_active": true, "kinetic_energy": "O 81%"}, {"frequency_cm-1": 263, "symmetry": "Au", "relative_intensity": 7, "raman_active": false, "kinetic_energy": "O 65%, Co 31%"}, {"frequency_cm-1": 283, "symmetry": "Au", "relative_intensity": 21, "raman_active": false, "kinetic_energy": "O 67%, Co 22%"}, {"frequency_cm-1": 306, "symmetry": "Ag", "relative_intensity": null, "raman_active": true, "kinetic_energy": "O 95%"}, {"frequency_cm-1": 364, "symmetry": "Ag", "relative_intensity": null, "raman_active": true, "kinetic_energy": "O 92%"}, {"frequency_cm-1": 389, "symmetry": "Au", "relative_intensity": 8, "raman_active": false, "kinetic_energy": "O 91%"}, {"frequency_cm-1": 401, "symmetry": "Au", "relative_intensity": 12, "raman_active": false, "kinetic_energy": "O 89%"}, {"frequency_cm-1": 407, "symmetry": "Ag", "relative_intensity": null, "raman_active": true, "kinetic_energy": "O 97%"}, {"frequency_cm-1": 424, "symmetry": "Au", "relative_intensity": 4, "raman_active": false, "kinetic_energy": "O 99%", "motion": "bends SO₄ groups"}, {"frequency_cm-1": 430, "symmetry": "Ag", "relative_intensity": null, "raman_active": true, "kinetic_energy": "O 98%", "motion": "bends SO₄ groups"}, {"frequency_cm-1": 452, "symmetry": "Ag", "relative_intensity": null, "raman_active": true, "kinetic_energy": "O 94%"}, {"frequency_cm-1": 464, "symmetry": "Au", "relative_intensity": 29, "raman_active": false, "kinetic_energy": "O 85%"}, {"frequency_cm-1": 478, "symmetry": "Ag", "relative_intensity": null, "raman_active": true, "kinetic_energy": "O 99%", "motion": "bends SO₄ groups"}, {"frequency_cm-1": 480, "symmetry": "Au", "relative_intensity": 3, "raman_active": false, "kinetic_energy": "O 98%", "motion": "bends SO₄ groups"}, {"frequency_cm-1": 587, "symmetry": "Au", "relative_intensity": 10, "raman_active": false, "kinetic_energy": "O 76%, S 23%", "motion": "bends SO₄ groups"}, {"frequency_cm-1": 594, "symmetry": "Ag", "relative_intensity": null, "raman_active": true, "kinetic_energy": "O 75%, S 24%", "motion": "bends SO₄ groups"}, {"frequency_cm-1": 597, "symmetry": "Au", "relative_intensity": 11, "raman_active": false, "kinetic_energy": "O 77%, S 22%", "motion": "bends SO₄ groups"}, {"frequency_cm-1": 598, "symmetry": "Ag", "relative_intensity": null, "raman_active": true, "kinetic_energy": "O 79%, S 21%", "motion": "bends SO₄ groups"}, {"frequency_cm-1": 632, "symmetry": "Au", "relative_intensity": 67, "raman_active": false, "kinetic_energy": "O 90%", "motion": "stretches Te–O"}, {"frequency_cm-1": 642, "symmetry": "Ag", "relative_intensity": null, "raman_active": true, "kinetic_energy": "O 89%", "motion": "stretches Te–O"}, {"frequency_cm-1": 653, "symmetry": "Au", "relative_intensity": 19, "raman_active": false, "kinetic_energy": "O 76%, S 22%", "motion": "bends SO₄ groups"}, {"frequency_cm-1": 655, "symmetry": "Ag", "relative_intensity": null, "raman_active": true, "kinetic_energy": "O 78%, S 21%", "motion": "bends SO₄ groups"}, {"frequency_cm-1": 690, "symmetry": "Au", "relative_intensity": 56, "raman_active": false, "kinetic_energy": "O 90%", "motion": "stretches Te–O"}, {"frequency_cm-1": 700, "symmetry": "Ag", "relative_intensity": null, "raman_active": true, "kinetic_energy": "O 91%", "motion": "stretches Te–O"}, {"frequency_cm-1": 759, "symmetry": "Au", "relative_intensity": 21, "raman_active": false, "kinetic_energy": "O 93%", "motion": "stretches Te–O"}, {"frequency_cm-1": 768, "symmetry": "Ag", "relative_intensity": null, "raman_active": true, "kinetic_energy": "O 94%", "motion": "stretches Te–O"}, {"frequency_cm-1": 981, "symmetry": "Au", "relative_intensity": 28, "raman_active": false, "kinetic_energy": "O 87%", "motion": "stretches S–O"}, {"frequency_cm-1": 997, "symmetry": "Ag", "relative_intensity": null, "raman_active": true, "kinetic_energy": "O 95%", "motion": "stretches S–O"}, {"frequency_cm-1": 1054, "symmetry": "Au", "relative_intensity": 42, "raman_active": false, "kinetic_energy": "O 71%, S 29%", "motion": "stretches S–O antisymmetrically"}, {"frequency_cm-1": 1077, "symmetry": "Ag", "relative_intensity": null, "raman_active": true, "kinetic_energy": "O 63%, S 37%", "motion": "stretches S–O antisymmetrically"}, {"frequency_cm-1": 1129, "symmetry": "Au", "relative_intensity": 100, "raman_active": false, "kinetic_energy": "O 56%, S 44%", "motion": "stretches S–O antisymmetrically"}, {"frequency_cm-1": 1137, "symmetry": "Ag", "relative_intensity": null, "raman_active": true, "kinetic_energy": "O 56%, S 44%", "motion": "stretches S–O antisymmetrically"}, {"frequency_cm-1": 1156, "symmetry": "Ag", "relative_intensity": null, "raman_active": true, "kinetic_energy": "O 56%, S 44%", "motion": "stretches S–O antisymmetrically"}, {"frequency_cm-1": 1167, "symmetry": "Au", "relative_intensity": 100, "raman_active": false, "kinetic_energy": "O 55%, S 45%", "motion": "stretches S–O antisymmetrically"}]}, "ground_state": {"method": "r²SCAN+U", "program": "our DFT code", "energy_above_hull_meV_per_atom": 0, "magnetic_order_without_4f_moments": "ferromagnetic", "kind_of_order_is_decided_in_this_method": false}, "notes_on_the_results": {"notes": ["The field's k-mesh was a little too coarse. So HSE06's response is corrected by half of the change that PBEsol+U shows from that mesh to a converged one, since HSE06's electronic permittivity changed by about that share in our tests. Uncorrected, the mean electronic permittivity is 3.13. In our tests HSE06's electronic permittivity was 5% below the measured one in MnO, and 7 to 25% below PBEsol+U's in four oxides.", "The second strongest line, at 1129 cm⁻¹, is 100% as strong as the strongest, so a small error could make them change places.", "The Born charges, as means over directions and each element's atoms, are 4.18 for Nd, 2.27 for Co, 3.32 for Te, 3.86 for S and −1.78 for O. A line's dipole needn't follow from the mean Born charges, since their principal values run from 2.21 to 4.10 for Te and from −3.38 to −0.84 for O.", "The remaining notes are on the crystal's structure and ground state.", "The magnetic order is undecided, since the lowest states are too close to rank with confidence.", "The gap depends on the order: in r²SCAN+U and on the same k-points, another state, with opposed spins and no net moment, has a gap that is 0.10 eV wider."]}, "run_times": {"this_property": ["Our DFT code, r²SCAN+U finite-difference Γ-point phonons with their ground state (21 atoms, 36 k-points, spin-polarised): 34 min on 16 vCPUs (AMD EPYC).", "Our DFT code, r²SCAN+U single point with Berry-phase polarisation, 64 runs (21 atoms, 45 k-points, spin-polarised): 11 to 62 s each on 16 vCPUs, summing to 25 min.", "Our DFT code, HSE06 single point (21 atoms, 12 k-points, spin-polarised): 8.0 min on 16 vCPUs (Intel Xeon).", "Our DFT code, HSE06 DFPT permittivity and Born charges with their ground state (21 atoms, 12 k-points, spin-polarised): 25 min on 32 vCPUs (Intel Xeon).", "Our DFT code, PBEsol+U single point, 4 runs (21 atoms, spin-polarised): from 32 s (24 k-points, light settings) to 4.4 min (36 k-points) on 4 vCPUs, summing to 6.1 min.", "Our DFT code, PBEsol+U single point (21 atoms, 140 k-points, spin-polarised): 41 s on 16 vCPUs (AMD EPYC).", "Our DFT code, PBEsol+U search for the lowest filling of the orbitals, 2 runs (21 atoms, 12 k-points, spin-polarised, light settings): 24 s to 2.5 min each on 4 vCPUs.", "Our DFT code, PBEsol+U single point with band energies, 2 runs (21 atoms, 140 k-points, spin-polarised): 35 s (bands at 52 k-points) and 62 s (bands at 151 k-points) on 16 vCPUs (AMD EPYC).", "Our DFT code, PBEsol+U DFPT permittivity and Born charges with their ground state, 2 runs (21 atoms, spin-polarised): 63 s (12 k-points) and 4.5 min (36 k-points, 96-point k-mesh for the field's response in a reduced basis) on 16 vCPUs (AMD EPYC).", "Together these used 34 vCPU-hours."]}}